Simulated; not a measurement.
{"formula": "K2CAsPO7", "space_group": "P2_1/m", "property": "Bader charges", "method": {"name": "r²SCAN, with Bader's analysis of the density", "program": "our DFT code", "known_error": "In our tests on over 100 crystals, our DFT code's and VASP's mean charges of an element differed by 0.01 e in the median, and by about 0.3 e at most, in perchlorates, where our DFT code's match a calculation with all the electrons."}, "notes": ["Sites are numbered by element in the order of the structure's list, and are given only where an element's atoms differ by 0.05 e or more.", "A Bader charge is not an oxidation state: in a salt it's usually smaller, and in an alloy it also counts how the atoms share the space.", "Our own script averages the atoms' charges, and gives any maximum of the density on a bond between two like atoms of a non-metal or metalloid to those atoms.", "The remaining notes are on the crystal's structure and ground state.", "The gap in r²SCAN is typically 20 to 30% too narrow, by our tests."], "caution": "The crystal's structure or ground state is in some doubt; see the notes after the results.", "values": {"mean_charges_e": {"K": 0.89, "C": 2.35, "As": 1.83, "P": 3.85, "O": -1.4}, "charges_of_unlike_sites_e": {"O1": -1.31, "O2": -1.32, "O3": -1.19, "O4": -1.42, "O5": -1.57, "O6": -1.5}, "mean_basin_volumes_Å3": {"K": 19.9, "C": 3.5, "As": 17.2, "P": 3.0, "O": 17.0}}, "structure": {"cell": {"a": 6.183, "b": 6.698, "c": 9.809, "beta": 96.39}, "sites": [["K", "4f", 0.2191, 0.0081, 0.2708], ["C", "2e", 0.2464, 0.25, 0.6053], ["As", "2e", 0.3591, 0.25, 0.8709], ["P", "2e", 0.7174, 0.25, 0.096], ["O", "2e", 0.0721, 0.25, 0.661], ["O", "2e", 0.2721, 0.25, 0.4823], ["O", "2e", 0.4337, 0.25, 0.6964], ["O", "2e", 0.65, 0.25, 0.9311], ["O", "2e", 0.9601, 0.25, 0.1182], ["O", "4f", 0.3943, 0.565, 0.8489]], "relaxed_in": "r²SCAN", "starting_structure": "a calculated one from the Materials Project"}, "ground_state": {"method": "r²SCAN", "program": "our DFT code", "energy_above_hull_meV_per_atom": 34, "magnetic_order": "none"}, "notes_on_the_results": {"notes": ["The basins leave out 10% of the cell, where the density is under 0.001 electrons per bohr³.", "The remaining notes are on the crystal's structure and ground state.", "The crystal's relaxation moved far from the starting structure."]}, "run_times": {"this_property": ["Our DFT code, r²SCAN single point with Bader charges (24 atoms, 90 k-points): 22 s on 16 vCPUs (Intel Xeon)."]}}